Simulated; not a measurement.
{"formula": "TiS3", "space_group": "P2_1/m", "property": "relaxed structure and ground state", "method": {"name": "PBEsol", "program": "dft", "in_general": "The crystal is relaxed with density functional theory in a plane-wave PAW code, using PBEsol, a GGA functional, with spin. DFT starts from a learned potential's guess (PET-MAD or PET-OMat) where that lies near the starting structure, and from the starting structure too where the guess goes far. A few collinear magnetic orders are tried wherever a moment survives, and the relaxation keeps the starting symmetry unless such an order lowers it. All this is at 0 K, for perfectly ordered crystals, without zero-point energy, spin–orbit coupling, a Hubbard U or long-range dispersion forces."}, "values": {"volume_Å3_per_atom": 18.12, "density_g_per_cm3": 3.3, "formation_energy_eV_per_atom": -1.066, "band_gap_eV": 0.14, "least_direct_gap_eV": 0.19, "magnetic_order": "none"}, "structure": {"cell": {"a": 4.902, "b": 3.365, "c": 8.86, "beta": 97.15}, "sites": [["Ti", "2e", 0.2159, 0.25, 0.3483], ["S", "2e", 0.0317, 0.25, 0.8197], ["S", "2e", 0.6137, 0.25, 0.8206], ["S", "2e", 0.7385, 0.25, 0.4495]], "relaxed_in": "PBEsol", "starting_structure": "a measured one from the Crystallography Open Database", "before_relaxation": {"space_group": "P2_1/m", "cell": {"a": 4.948, "b": 3.379, "c": 8.748, "beta": 97.62}, "sites": [["Ti", "2e", 0.2128, 0.25, 0.349], ["S", "2e", 0.0386, 0.25, 0.8236], ["S", "2e", 0.6117, 0.25, 0.827], ["S", "2e", 0.7399, 0.25, 0.4486]]}}, "measured": ["Measured at 293 K: a = 4.948 Å, b = 3.379 Å, c = 8.748 Å and β = 97.62° (Lipatov et al., Nanoscale, 2015; COD 1520546). The relaxed volume is the same. In the measured cell, the relaxed fractional coordinates put every atom within 0.06 Å of its measured place."], "notes_on_the_results": {"notes": ["Relaxed TiS₃: space group P2_1/m, 8 atoms in the primitive cell, 18.12 Å³ per atom, 3.30 g/cm³", "Neighbours: Ti has 8 S at 2.45 to 2.61 Å. S1 has 1 S at 2.05 Å and 2 Ti at 2.46 Å. S2 has 1 S at 2.05 Å and 2 Ti at 2.47 Å. S3 has 4 Ti (2 at 2.45 and 2 at 2.61 Å). The shortest Ti–Ti distance is 3.36 Å.", "The strongest bonds, judged by their lengths, form layers, and the shortest contact between those is S–S at 3.66 Å.", "Formation energy: −1.066 eV per atom, from ω-Ti (space group P6/mmm; PBEsol puts this form 14 meV per atom lower than hcp Ti) and orthorhombic S₈ (space group Fddd).", "Magnetism: no moments. No lower state came from starting with parallel or opposed spins.", "Band gap (PBEsol): 0.14 eV, indirect, from a point near k = (0.14, 0, 0.07) to the zone-boundary point k = (0, 0, 0.5). The least direct gap is 0.19 eV, at the zone-boundary point k = (0, 0, 0.5). Here k is in the reciprocal axes of the conventional cell."]}, "run_times": {"this_calculation": ["PBEsol single point, 5 runs (8 atoms): from 3 s to 7 s (both of those: 80 k-points, spin-polarised, light settings) on 4 vCPUs (AMD EPYC), summing to 24 s.", "PBEsol relaxation (8 atoms, 126 k-points, 9 steps): 10 s on 4 vCPUs (AMD EPYC).", "PBEsol relaxation (8 atoms, 288 k-points, 5 steps): 6 s on 16 vCPUs (AMD EPYC).", "PBEsol single point with band energies, 2 runs (8 atoms, 168 k-points): 5 s (bands at 51 k-points) and 8 s (bands at 255 k-points) on 4 vCPUs (AMD EPYC).", "Together these used 4.7 vCPU-minutes."]}}